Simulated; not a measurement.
{"formula": "La5CoGe2", "space_group": "Pnma", "property": "magnetic ground state among collinear orders", "method": {"name": "r²SCAN", "program": "dft", "known_error": "On metals of V to Ni other than oxides and halides in our tests, it told rightly whether a magnet has a net moment or is an antiferromagnet in 82 of 96, made strong magnets' net moments 14% too large on average, and gave moments to 13 of 22 that have no magnetic order. Its competing phases and elements may have used any of our builds. Put on one zero, their energies agreed within 0.13 meV per atom in nine of ten, but about one magnetic run in fifty ended in another state."}, "notes": ["The moments are spins alone, and a site's is that within a sphere whose radius is about 0.4 of its atom's shortest bond.", "Plain r²SCAN's moments in the antiferromagnetic metals that we tested were about right where the measured ones are large, but 1 to 2 μB too high where those are about 2 μB or less. Plain r²SCAN also gives moments, small or large, to many metals that have no magnetic order."], "caution": "Some of these results are doubtful; see the notes after them.", "values": {"magnetic_order": "antiferromagnetic", "kind_of_order_is_decided_in_this_method": false, "net_moment_μB_per_formula_unit": 0.0, "site_moments_μB": {"Co": [0.32, -0.32]}, "list_of_orders": [{"order": "the ground state's order (spins opposed in all of the Co–Co pairs at 4.56 Å and none at 7.01 Å)", "energy_meV_per_magnetic_atom": -4.4}, {"order": "spins opposed in all of the Co–Co pairs at 4.56 Å and all at 7.01 Å (0.2 μB on Co)", "energy_meV_per_magnetic_atom": -2.1}, {"order": "no moments", "energy_meV_per_magnetic_atom": 0}]}, "structure": {"cell": {"a": 12.742, "b": 8.791, "c": 8.124}, "sites": [["La", "4c", -0.0004, 0.25, 0.0387], ["La", "4c", 0.2083, 0.25, 0.6577], ["La", "4c", 0.2866, 0.25, 0.1739], ["La", "8d", 0.0656, 0.5198, 0.3285], ["Co", "4c", 0.0191, 0.25, 0.4304], ["Ge", "8d", 0.1716, 0.0044, 0.9478]], "relaxed_in": "r²SCAN", "starting_structure": "a calculated one from the Alexandria database"}, "ground_state": {"method": "r²SCAN", "program": "dft", "energy_above_hull_meV_per_atom": 0}, "notes_on_the_results": {"notes": ["By their coarse meshes of k-points, the list's energies can be several meV off.", "The magnetic order is undecided, since the lowest states are too close to rank with confidence. The values are for one of them. Spins are opposed in all of the Co–Co pairs at 4.56 Å. The spins form alternating (010) layers, 4.4 Å apart. Only some starts reach its moments, and DFT often gives such a metal moments that the real one lacks, so this one's may not be real.", "This is the lowest state found from 11 collinear starts. The list's distances and energies, per Co, are from rougher runs with fewer k-points, on the structure relaxed from parallel spins. With the full k-points, and relaxed only where that promised a gain, this state lies 3.6 meV per Co below the state without moments. Relaxing this order promised next to no gain, so its structure is the one to which the parallel start relaxed."]}}